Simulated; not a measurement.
{"formula": "BaCu2Zn2As3", "space_group": "Cmcm", "property": "relaxed structure and formation energy", "method": {"name": "r²SCAN", "program": "dft", "known_error": "On compounds other than oxides and halides in our tests, it missed measured formation enthalpies by 0.06 eV per atom and volumes by 1.6% on average. Its competing phases and elements may have used any of our builds. Put on one zero, their energies agreed within 0.13 meV per atom in nine of ten, but about one magnetic run in fifty ended in another state."}, "notes": ["A learned potential took the relaxation's first steps, and DFT finished it. No distortion of lower symmetry was looked for, except any that an order of spins or orbitals brings, so the crystal may be unstable against one.", "The hull is built from a list of measured and predicted phases of these elements, in the same method. Most of those were relaxed by a learned potential and then loosely by DFT, which in a few left the potential's cell as it was.", "In our tests the cohesive energies of 22 transition metals missed by 0.4 eV per atom on average, and a compound carries its elements' errors in proportion.", "The states at the Fermi level are averaged over about 0.1 eV.", "A label such as As1 counts that element's sites, in the structure's order.", "Our list of phases has no other structure of this formula, so none was compared.", "The relaxed crystal is itself among the listed phases, one from the Materials Project."], "values": {"formation_energy_eV_per_atom": -0.506, "energy_above_hull_meV_per_atom": 34, "cohesive_energy_eV_per_atom": 3.18, "band_gap_eV": 0.0, "states_at_fermi_level_per_eV_per_atom": 0.31, "unenhanced_sommerfeld_coefficient_mJ_per_K2_per_mol_of_atoms": 0.73, "density_g_per_cm3": 6.49, "volume_Å3_per_atom": 19.83, "magnetic_order": "none", "dimensions_of_bonding": 3, "is_polar": false, "nearest_neighbours_Å": {"Cu–As": 2.45, "Zn–As": 2.49, "Ba–As": 3.31}, "neighbours": {"Ba": "7 As (4 at 3.31, 1 at 3.44 and 2 at 3.54 Å)", "Cu": "4 As (1 at 2.45, 1 at 2.50 and 2 at 2.52 Å), 1 Cu at 2.55 Å and 2 Zn at 2.80 Å [CuAs₄, with angles of 84, 112 and 117°]", "Zn": "4 As (2 at 2.49, 1 at 2.51 and 1 at 2.62 Å) and 2 Cu at 2.80 Å [ZnAs₄ tetrahedron, angles 101 to 115°]", "As1": "2 Zn at 2.51 Å, 4 Cu at 2.52 Å and 3 Ba (1 at 3.44 and 2 at 3.54 Å)", "As2": "2 Cu at 2.45 and 2.50 Å, 3 Zn (2 at 2.49 and 1 at 2.62 Å) and 2 Ba at 3.31 Å"}, "shortest_distances_of_other_pairs_Å": {"Zn–Zn": 3.25, "Ba–Zn": 3.67, "Ba–Cu": 3.7}, "lowest_mixture_of_other_formulas": [{"formula": "BaZn2As2", "space_group": "Pnma", "share_of_atoms": 0.521, "formation_energy_eV_per_atom": -0.84, "structure_is_from": "the Materials Project"}, {"formula": "BaCu8As4", "space_group": "I4/m", "share_of_atoms": 0.271, "formation_energy_eV_per_atom": -0.274, "structure_is_from": "the Materials Project"}, {"formula": "ZnAs2", "space_group": "P2_1/c", "share_of_atoms": 0.125, "formation_energy_eV_per_atom": -0.223, "structure_is_from": "the Materials Project"}, {"formula": "Cu", "share_of_atoms": 0.083}], "energy_above_that_mixture_meV_per_atom": 34}, "structure": {"cell": {"a": 4.173, "b": 12.588, "c": 12.083}, "sites": [["Ba", "4c", 0, 0.1787, 0.25], ["Cu", "8f", 0, 0.4546, 0.1447], ["Zn", "8f", 0, 0.1681, 0.5574], ["As", "4c", 0, 0.9058, 0.25], ["As", "8f", 0, 0.376, 0.5454]], "relaxed_in": "r²SCAN", "before_relaxation": {"source": "a calculated one from the Materials Project", "space_group": "Cmcm", "cell": {"a": 4.21, "b": 12.751, "c": 12.183}, "sites": [["Ba", "4c", 0, 0.1841, 0.25], ["Cu", "8f", 0, 0.458, 0.1439], ["Zn", "8f", 0, 0.1674, 0.5584], ["As", "4c", 0, 0.9109, 0.25], ["As", "8f", 0, 0.3748, 0.5456]]}}, "notes_on_the_results": {"notes": ["Through its 7 As, Ba shares faces with 2 Ba, edges with 6 Cu and 6 Zn, and corners with 4 Ba, 8 Cu and 6 Zn. Through its 4 As, Cu shares edges with 3 Ba, 2 Cu and 2 Zn, and corners with 4 Ba, 4 Cu (Cu–As–Cu 112 to 152°) and 6 Zn. Through its 4 As, Zn shares edges with 3 Ba, 2 Cu and 2 Zn, and corners with 3 Ba, 6 Cu and 3 Zn (Zn–As–Zn 114 to 136°).", "The formation energy is relative to bcc Ba, fcc Cu, hcp Zn and black As (not its usual form).", "No lower state came from starting with parallel spins."]}, "run_times": {"relaxation_and_ground_state": ["The learned potential PET-MAD, first guess at the structure, which DFT may not use (16 atoms): 13 s on 4 vCPUs (Intel Xeon).", "r²SCAN single point, 2 runs (16 atoms): 23 s (96 k-points, light settings) and 27 s (40 k-points, spin-polarised) on 4 vCPUs (Intel Xeon).", "r²SCAN single point, 3 runs (16 atoms): from 7 s (96 k-points, spin-polarised, light settings) to 33 s (288 k-points) on 16 vCPUs, summing to 54 s.", "r²SCAN relaxation (16 atoms, 135 k-points, 6 steps): 74 s on 16 vCPUs (Intel Xeon).", "r²SCAN single point with band energies (16 atoms, 180 k-points, bands at 150 k-points): 31 s on 16 vCPUs (Intel Xeon).", "Together these used 47 vCPU-minutes."]}}